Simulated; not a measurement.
{"material": "R-3m SrSn₂As₂(0001) on Fm-3m AcH₂(111)", "family": "joints between two conductors", "design": {"substrate": "AcH2", "film": "SrSn2As2", "fit": 1}, "method": "One abrupt interface between two stoichiometric slabs in vacuum, at 0 K, with the film strained to the substrate. Indices are on the axes of each space group's standard setting. Each crystal was relaxed beforehand in r²SCAN+rVV10 in VASP. The learned potential PET-MAD ranked its faces and endings, and with D3 chose the arrangement, and but for magnetic metals and some other magnets set the film's thinning and inner displacements and each slab's far face, which DFT holds as they are. r²SCAN+rVV10 in our DFT code (PAW, 480 eV, dipole correction) relaxed up to 6 Å on each side of the interface, and the same atoms of each slab alone, for up to three pairs of endings. The values are those of the pair with the highest work of separation less the cost of its two cuts, which is the potential's less what the bare slabs gain in DFT.", "check_against_measurements": {"summary": "The works were compared with published values for 30 pairs. The 6 pairs of solid elements, whose values rest on estimated surface energies, were 0.27 J/m² off (root mean square), but the 24 of a metal on a carbide, nitride or boride, mostly measured as liquid drops and then raised by 28% (the median by which the solid metals' calculated surface energies exceed their liquids' measured surface tensions), were 1.3 J/m² too high on average, and their differences hardly beat predicting none (1.15 against 1.26 J/m²). The work functions of 41 faces, nearly all of elements, were 0.31 eV off, and 0.11 eV too low on average. Works between other compounds, and the distance, are unchecked. About a fifth of the library was added after this comparison: most of its magnets, ordered alloys and semimetals, every crystal of over 24 atoms, and those with Pr, Nd or a noble gas.", "properties": {"work of separation": {"bar": "missed, with an error in a change of 1.18 J/m², against a bar of 0.45 and 1.44 for predicting no change", "least_change_taken_as_resolved": "1.45 J/m²"}, "contact potential": {"bar": "missed, with an error in a change of 0.41 eV, against a bar of 0.30 and 0.82 for predicting no change", "least_change_taken_as_resolved": "0.45 eV"}}}, "warnings": ["Nothing tests how far the two crystals would react in time, or whether this interface could be grown. Other faces, endings or oxygen contents can give very different values."], "caution": "Some of these results are doubtful; see the notes after them.", "substrate": {"formula": "AcH2", "space_group": "Fm-3m", "lattice_lengths_A": [5.901, 5.901, 5.901], "face": "(111)", "cells_in_the_ending": 1, "outer_planes_before_relaxing": "H, Ac at 0.9 Å, H at 1.7 Å", "on_the_relaxed_bare_face": "each element's outermost atom lies at a depth of 0.0 Å for H and 1.0 Å for Ac", "bare_work_function_eV": 2.32}, "film": {"formula": "SrSn2As2", "space_group": "R-3m", "lattice_lengths_A": [4.23, 4.23, 26.685], "face": "(0001)", "cells_in_the_ending": 1, "outer_planes_before_relaxing": "Sn, As at 1.4 Å", "on_the_relaxed_bare_face": "each element's outermost atom lies at a depth of 0.0 Å for Sn, 1.4 Å for As and 3.4 Å for Sr", "note": "The lattice lengths are the unstrained crystal's, and the bare levels the strained film's.", "bare_work_function_eV": 3.72}, "fit": "1 cell of SrSn₂As₂(0001) on 1 of AcH₂(111), with [2-1-10] along [10-1], in 15.1 Å² and 22 atoms; the film is strained by −1.4% and −1.4% in the plane and +1.6% along its normal", "values": {"work_of_separation_J_per_m2": 0.98, "shortest_distance_across_A": 3.25, "contact_potential_eV": 1.4}, "standard_errors": {"contact_potential_eV": 0.2}, "definitions": {"work_of_separation_J_per_m2": "The energy to part the interface into two relaxed slabs, with the film still strained.", "shortest_distance_across_A": "The shortest distance between an atom of the substrate and one of the film.", "contact_potential_eV": "The film's work function less the substrate's, on the bare faces that join.", "standard_errors": "Rough allowances for tied endings, a field in a slab, charge in r²SCAN's bands or a semimetal's gap on the k-mesh. They aren't statistical, and leave out the method's own error."}, "search": ["the learned potential PET-MAD, with D3's dispersion, relaxed 32 placings, and has a work of separation of 1.12 J/m² for this one", "AcH₂ ends, before relaxing and in one cell of its face, in H, Ac at 0.9 Å, H at 1.7 Å", "SrSn₂As₂ ends, before relaxing and in one cell of its face, in Sn, As at 1.4 Å"], "other_endings": [], "bonding": "shortest distance across 3.25 Å (Sn–H, the film's atom first); contacts within 1.17 times their covalent radii and 0.7 Å of both atoms' shortest: Sn–Ac 19.9 per nm² at 3.61–3.62 Å", "structure": {"cell_A": [[4.173, 0.0, 0.0], [-2.086, 3.614, 0.0], [0.0, 0.0, 43.2]], "symbols": "H Ac H H Ac H H Ac H H Ac H Sn As Sr As Sn Sn As Sr As Sn", "substrate_atoms": 12, "positions_from_the_learned_potential_A": [[-0.01, 2.42, 6.94], [4.17, 0.0, 7.7], [2.07, 1.21, 8.51], [0.0, 0.01, 10.18], [2.09, 1.21, 11.07], [0.0, 2.41, 11.87], [2.09, 1.2, 13.57], [0.01, 2.41, 14.37], [2.09, 3.61, 15.26], [0.03, 2.4, 16.91], [-2.06, 3.61, 17.75], [2.12, 1.19, 18.38], [0.06, 2.42, 36.26], [2.14, 1.22, 34.85], [0.05, 0.01, 32.89], [0.06, 2.42, 30.89], [2.14, 1.21, 29.51], [0.06, 0.01, 27.23], [0.06, 2.42, 25.85], [2.14, 1.21, 23.97], [0.05, 0.0, 21.85], [0.05, 2.41, 20.52]], "relaxed_positions_A": [[-0.01, 2.42, 6.94], [4.17, 0.0, 7.7], [2.07, 1.21, 8.51], [0.0, 0.01, 10.18], [2.09, 1.21, 11.07], [0.0, 2.41, 11.87], [2.09, 1.2, 13.57], [0.0, 2.41, 14.43], [2.09, 3.61, 15.34], [0.02, 2.41, 16.96], [-2.06, 3.61, 17.83], [2.11, 1.2, 18.34], [0.02, 2.42, 36.22], [2.1, 1.22, 34.81], [0.02, 0.01, 32.86], [0.02, 2.42, 30.86], [2.11, 1.22, 29.48], [0.02, 0.01, 27.2], [0.02, 2.42, 25.82], [2.11, 1.22, 23.87], [0.01, 0.02, 21.82], [0.04, 2.41, 20.53]], "largest_force_eV_per_A": 0.043}, "notes_on_the_results": {"warnings": ["SrSn₂As₂ has few states at its Fermi level, which its faces, strain or doping can therefore move, and it's calculated without spin–orbit coupling. On this k-mesh its slab shows a gap of 0.41 eV, within which that level is unsure, and the standard errors allow half of it."]}, "run_times": ["structure search with the learned potential PET-MAD and D3 (22 atoms): 73 s on 16 vCPUs (AMD EPYC).", "r²SCAN+rVV10 relaxation of a slab in our DFT code, 2 runs (12 to 22 atoms): 42 to 94 s each on 16 vCPUs (AMD EPYC).", "r²SCAN+rVV10 single point of a slab in our DFT code, 2 runs (12 to 22 atoms): 31 to 192 s each on 16 vCPUs (AMD EPYC).", "r²SCAN+rVV10 relaxation of a slab in our DFT code (10 atoms): 22 s on 16 vCPUs (Intel Xeon).", "r²SCAN+rVV10 single point of a slab in our DFT code (10 atoms): 37 s on 16 vCPUs (Intel Xeon)."]}